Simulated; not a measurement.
{"series": "CH3N(CH)CH2* → CH3N(C)CH2* + H*, on the clean faces of conductors", "what_changes": "the face", "about": "These values are gathered from the members' own records, and the series may have further members that aren't given here. A pair of members is compared in the methods that have both. The methods disagree on it if two put it in opposite orders, each by more than any stated margin, and it's otherwise too close to tell if one is within that margin. Signs are counted likewise. A percentage is null where the mean size is within the margin. Agreement between methods doesn't show that they're right.", "quantities": [{"quantity": "the reaction's energy, in eV", "methods_and_checks": ["Plane-wave PAW DFT. rev-vdW-DF2 made the structures and vibrations, from starts that learned potentials proposed, and r²SCAN+rVV10, optB88-vdW and RPBE are single points on those structures. optB88-vdW is close kin to rev-vdW-DF2, so their agreement shows little, and RPBE has no dispersion, so it binds large fragments too weakly. A star marks what is adsorbed. Each fragment is alone in its cell on a clean face, where a film that grows is crowded and rough. Energies are electronic, with no zero-point energy unless they say so. Against 9 binding energies of H, O and small molecules on Ru, Rh and Ir, derived from measurements, the mean absolute error was 0.33 eV (29% of the mean size) in rev-vdW-DF2, 0.49 (43%) in r²SCAN+rVV10, 0.33 (29%) in optB88-vdW and 0.29 (25%) in RPBE. In rev-vdW-DF2, all of them were too strong. RPBE's error is mostly that of NH₃ and two alkanes, which it binds too weakly or not at all. In rev-vdW-DF2, 7 differences between them of over 0.2 eV (0.61 on average) were 25% off, and 100% had the right sign. So rev-vdW-DF2 missed our pass mark (0.2 eV and 25%, with differences under 50% off and 85% right in sign). Trends between faces are barely tested. No measured case had a halogen, a precursor or a large ligand, or was on Mo or a compound."], "members": [{"member": "Ir(111)", "rev-vdW-DF2": 0.06, "r²SCAN+rVV10": -0.03, "optB88-vdW": 0.13, "RPBE": 0.06}, {"member": "Mo(110)", "rev-vdW-DF2": -0.37, "r²SCAN+rVV10": -0.41, "optB88-vdW": -0.34, "RPBE": -0.37}, {"member": "δ-Ni₂Si(100)", "rev-vdW-DF2": 0.61, "r²SCAN+rVV10": 0.64, "optB88-vdW": 0.68, "RPBE": 0.75}], "agreement": {"margin": 0.05, "all methods but RPBE": {"on_each_member's_sign": {"agree": 2, "disagree": 0, "too_close_to_tell": 1}, "on_each_pair's_order": {"agree": 3, "disagree": 0}}, "all methods": {"on_each_member's_sign": {"agree": 2, "disagree": 0, "too_close_to_tell": 1}, "on_each_pair's_order": {"agree": 3, "disagree": 0}}, "r²SCAN+rVV10 against rev-vdW-DF2": {"on_each_member's_sign": {"agree": 2, "disagree": 0, "too_close_to_tell": 1}, "on_each_pair's_order": {"agree": 3, "disagree": 0}, "mean_difference": -0.0333, "mean_absolute_difference_as_percent_of_the_mean_size": 15.4, "mean_absolute_difference_in_changes_between_members_as_percent_of_their_mean_size": 12.2}, "optB88-vdW against rev-vdW-DF2": {"on_each_member's_sign": {"agree": 3, "disagree": 0}, "on_each_pair's_order": {"agree": 3, "disagree": 0}, "mean_difference": 0.0567, "mean_absolute_difference_as_percent_of_the_mean_size": 16.3, "mean_absolute_difference_in_changes_between_members_as_percent_of_their_mean_size": 4.1}, "RPBE against rev-vdW-DF2": {"on_each_member's_sign": {"agree": 3, "disagree": 0}, "on_each_pair's_order": {"agree": 3, "disagree": 0}, "mean_difference": 0.0467, "mean_absolute_difference_as_percent_of_the_mean_size": 13.5, "mean_absolute_difference_in_changes_between_members_as_percent_of_their_mean_size": 14.3}}}, {"quantity": "the barrier, as the rise from the reactants to the highest of them, the top and the products, in eV", "methods_and_checks": ["Plane-wave PAW DFT. rev-vdW-DF2 made the structures and vibrations, from starts that learned potentials proposed, and r²SCAN+rVV10, optB88-vdW and RPBE are single points on those structures. optB88-vdW is close kin to rev-vdW-DF2, so their agreement shows little, and RPBE has no dispersion, so it binds large fragments too weakly. A star marks what is adsorbed. Each fragment is alone in its cell on a clean face, where a film that grows is crowded and rough. Energies are electronic, with no zero-point energy unless they say so. Against 15 barriers of small molecules on Ru, Rh, Ir and NiAl, derived from measurements (three are those of functionals that match molecular beams, one of them RPBE), the mean absolute error was 0.41 eV (46% of the mean size) in rev-vdW-DF2, 0.50 (55%) in r²SCAN+rVV10, 0.35 (39%) in optB88-vdW and 0.16 (18%) in RPBE. On average rev-vdW-DF2 put the 7 from the gas 0.56 eV (77%) too low, the 5 splittings on the surface 0.29 eV (31%) too low and the 3 recombinations 0.28 eV (22%) too high. In rev-vdW-DF2, 29 differences between them of over 0.2 eV (0.87 on average) were 58% off, and 86% had the right sign. So rev-vdW-DF2 missed our pass mark (0.2 eV and 25%, with differences under 50% off and 85% right in sign). RPBE met it. Trends between faces are barely tested. No measured case had a halogen, a precursor or a large ligand, or was on Mo or a silicide."], "members": [{"member": "Ir(111)", "rev-vdW-DF2": 0.74, "r²SCAN+rVV10": 0.65, "optB88-vdW": 0.82, "RPBE": 0.76}, {"member": "Mo(110)", "rev-vdW-DF2": 0.53, "r²SCAN+rVV10": 0.56, "optB88-vdW": 0.56, "RPBE": 0.53}, {"member": "δ-Ni₂Si(100)", "rev-vdW-DF2": 0.9, "r²SCAN+rVV10": 0.91, "optB88-vdW": 0.99, "RPBE": 1.15}], "agreement": {"margin": 0.05, "all methods but RPBE": {"on_each_member's_sign": {"agree": 3, "disagree": 0}, "on_each_pair's_order": {"agree": 3, "disagree": 0}}, "all methods": {"on_each_member's_sign": {"agree": 3, "disagree": 0}, "on_each_pair's_order": {"agree": 3, "disagree": 0}}, "r²SCAN+rVV10 against rev-vdW-DF2": {"on_each_member's_sign": {"agree": 3, "disagree": 0}, "on_each_pair's_order": {"agree": 3, "disagree": 0}, "mean_difference": -0.0167, "mean_absolute_difference_as_percent_of_the_mean_size": 6.0, "mean_absolute_difference_in_changes_between_members_as_percent_of_their_mean_size": 32.4}, "optB88-vdW against rev-vdW-DF2": {"on_each_member's_sign": {"agree": 3, "disagree": 0}, "on_each_pair's_order": {"agree": 3, "disagree": 0}, "mean_difference": 0.0667, "mean_absolute_difference_as_percent_of_the_mean_size": 9.2, "mean_absolute_difference_in_changes_between_members_as_percent_of_their_mean_size": 16.2}, "RPBE against rev-vdW-DF2": {"on_each_member's_sign": {"agree": 3, "disagree": 0}, "on_each_pair's_order": {"agree": 3, "disagree": 0}, "mean_difference": 0.09, "mean_absolute_difference_as_percent_of_the_mean_size": 12.4, "mean_absolute_difference_in_changes_between_members_as_percent_of_their_mean_size": 67.6}}}]}